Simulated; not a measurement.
{"formula": "Ti2Pt2InBi", "space_group": "I-42d", "property": "band gap under pressure", "method": {"name": "r²SCAN, from cells of slightly less and more volume with the shape and atoms relaxed, at 0 K", "program": "dft", "known_error": "In our tests of r²SCAN on nine mostly stiff crystals without moments, the gap's dE/d ln V was on average 1.0 eV from the measured one and its dE/dP 7 meV per GPa, though a soft crystal's error per GPa can be many times that."}, "notes": ["The slopes leave out spin–orbit coupling, which can change them.", "The remaining notes are on the crystal's structure and ground state.", "In an intermetallic compound, boride, carbide or silicide of a transition metal, the gap in r²SCAN can be too wide as well as too narrow."], "structure": {"cell": {"a": 6.258, "c": 12.563}, "sites": [["Ti", "8c", 0, 0, 0.2436], ["Pt", "8d", 0.2442, 0.25, 0.125], ["In", "4a", 0, 0, 0], ["Bi", "4b", 0, 0, 0.5]], "relaxed_in": "r²SCAN", "starting_structure": "a calculated one from the Open Quantum Materials Database"}, "values": {"gap_slope_with_pressure_meV_per_GPa": 7.7, "gap_slope_with_log_volume_eV": -1.03, "least_direct_gap_slope_with_log_volume_eV": -1.03, "hydrostatic_bulk_modulus_GPa": 135}, "ground_state": {"method": "r²SCAN", "program": "dft", "energy_above_hull_meV_per_atom": 0, "band_gap_eV": 0.87, "band_gap_with_spin_orbit_eV": 0.78, "magnetic_order": "none"}, "notes_on_the_results": {"notes": ["With 2% less and more volume (steps of 0.02 in ln V), and the shape and atoms relaxed, the pressure changes by +2.83 and −2.56 GPa, which is a bulk modulus of 135 GPa. Each 1% of volume changes a by 0.32% and c by 0.35%.", "The r²SCAN gap changes by +21 meV when squeezed and by −21 meV when stretched, so dE/d ln V is −1.03 eV and dE/dP is 7.7 meV per GPa.", "The gap stays direct, so the least direct gap has nearly the same slope."]}, "run_times": {"this_property": ["r²SCAN relaxation in a fixed cell, 5 runs (12 atoms, 147 k-points): from 9 s (1 step) to 18 s (4 steps) on 16 vCPUs (AMD EPYC), summing to 73 s.", "r²SCAN single point with band energies, 3 runs (12 atoms, 5×5×5 k-mesh, bands at 31 k-points): 22 to 24 s each on 4 vCPUs (AMD EPYC), summing to 69 s.", "Together these used 24 vCPU-minutes."]}}